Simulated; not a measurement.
{"formula": "CsGaSe3", "space_group": "P2_1/c", "property": "point defect", "of": {"defect": "I on Se's site", "site": ["Se", "4e", 0.5025, 0.6702, 0.6908]}, "method": {"name": "DD-RSH-CAM supercell at one k-point, with the atoms held where r²SCAN+rVV10 left them after a search in PBEsol, and corrected for its size", "program": "VASP 6.6.1, with our DFT code for the band gap and the permittivities, and pydefect 0.10.1 for the correction", "known_error": "Seventeen donors' levels were 0.19 eV from measured ones on average, but the six deeper than 0.1 eV were 0.4 off and the worst 1.7."}, "notes": ["Charges from +1 to −1 were calculated, in a supercell of 60 atoms whose images lie 11.4 Å apart. There, at one mean-value k-point, away from Γ, VASP relaxed 14 defect structures with PBEsol, and then, with r²SCAN+rVV10, the best at each charge that the defect held. A relaxation stops, often at its first step in the second functional, once it is predicted to gain under 4 meV more in the first or 8 meV in the second, and that gain is counted. One that runs out of steps may have up to 50 meV left. The size correction (after Kumagai and Oba) uses a static permittivity of 6.8 to 10.6 by axis. Of three sites it is on the one that is lowest at a charge of +1, by 0.02 and 0.37 eV in PBEsol. Its other charges were started only there, and on another site its levels may differ.", "Only the nearest neighbours are listed, so longer bonds may be left out.", "The remaining notes are on the crystal's structure and ground state.", "The gap in r²SCAN+rVV10 is typically 20 to 30% too narrow, by our tests."], "values": {"host_band_gap_eV": 3.54, "stable_charges": [1, -1], "transition_levels": [{"charges": "+1/-1", "above_valence_band_eV": 1.78, "below_conduction_band_eV": 1.76}]}, "structure": {"cell": {"a": 7.633, "b": 12.934, "c": 6.677, "beta": 105.87}, "sites": [["Cs", "4e", 0.2432, 0.0803, 0.2081], ["Ga", "4e", 0.321, 0.7268, 0.3588], ["Se", "4e", 0.0508, 0.6757, 0.8632], ["Se", "4e", 0.2112, 0.5747, 0.153], ["Se", "4e", 0.5025, 0.6702, 0.6908]], "relaxed_in": "r²SCAN+rVV10", "starting_structure": "a measured one from the Crystallography Open Database"}, "ground_state": {"method": "r²SCAN+rVV10", "program": "our DFT code", "energy_above_hull_meV_per_atom": 5, "magnetic_order": "none"}, "notes_on_the_results": {"notes": ["VASP then ran DD-RSH-CAM on three of the defect's structures and on the perfect cell, with the atoms held. Those are the states that were stable in r²SCAN or might become so, and the hybrid hasn't tested any other charge. The valence-band top is the perfect cell's highest level, moved by r²SCAN's step from its k-point to the true top, and the gap of 3.5 eV is DD-RSH-CAM's by our DFT code. DD-RSH-CAM's share of exact exchange falls from 100% at short range to 22% at long range, which is the inverse of the crystal's electronic permittivity, and is half way between at 0.4 Å.", "As the Fermi level rises through the gap, the defect's charge goes from +1 to −1. (+1/−1) lies 1.78 eV above the valence-band top and 1.76 eV below the conduction-band bottom. It takes more than one electron at once (negative U), and there the charge 0 lies 0.16 eV higher.", "Counting from the valence-band top, the study from r²SCAN+rVV10's energies, in HSE06's gap of 2.7 eV, has (+1/−1) at 1.23 eV. That puts (+1/−1) 1.50 eV below HSE06's conduction-band bottom.", "At a charge of +1, it has 2 Ga at 2.71 to 2.78 Å, where Se had 2 Ga at 2.40 Å. At a charge of −1, it has 1 Ga at 2.61 Å, where Se had 2 Ga at 2.40 Å (of which 1 Ga is now 4.02 Å away), and lies 0.6 Å off the site, and one Ga atom has moved 1.1 Å away from the defect's site."]}, "run_times": {"this_property": ["Our DFT code, r²SCAN DFPT permittivity and Born charges with their ground state (20 atoms, 32 k-points, further k-points of its own for the field's response): 17 min on 4 vCPUs (AMD EPYC 7R43).", "Our DFT code, RPA@r²SCAN dielectric matrix at one q-point with its ground state (20 atoms, 2 k-points, 2,645 empty bands, 100 eV screening cutoff): 4.7 min on 16 vCPUs (Intel Xeon).", "Our DFT code, DD-RSH-CAM single point (20 atoms, 18 k-points): 3.5 min on 32 vCPUs (Intel Xeon).", "Our DFT code, DD-RSH-CAM's screened stand-in single point with band energies (20 atoms, 18 k-points, bands at 3 k-points): 4.8 min on 32 vCPUs (Intel Xeon).", "Our DFT code, r²SCAN single point (20 atoms, 20 k-points): 20 s on 4 vCPUs (AMD EPYC).", "Our DFT code, r²SCAN single point (20 atoms, 60 k-points): 9 s on 16 vCPUs (AMD EPYC).", "Our DFT code, r²SCAN single point with band energies, 4 runs (20 atoms): from 15 s (20 k-points, bands at 27 k-points) to 37 s (40 k-points, bands at 4 k-points) on 16 vCPUs, summing to 91 s.", "Our DFT code, HSE06 single point with band energies (20 atoms, 18 k-points, bands at 3 k-points): 3.3 min on 32 vCPUs (Intel Xeon).", "Our DFT code, r²SCAN DFPT Γ-point phonons, permittivity and Born charges with their ground state (20 atoms, 32 k-points, further k-points of its own for the field's response): 3.2 min on 16 vCPUs (Intel Xeon).", "pydefect, finite-size charge corrections, 15 runs: 2 to 4 s each on 4 vCPUs (AMD EPYC), summing to 36 s.", "Its runs, timed or not, include those on the perfect crystal, and the semilocal search for the defect's structures."]}}